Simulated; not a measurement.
{"material": "amorphous Al₉₅La₅ oxynitride with 50% N", "nominal_atomic_percent": {"Al": 43.18, "La": 2.27, "N": 27.27, "O": 27.27}, "how_its_cells_were_made": "The learned potential PET-MAD-S 1.6 cooled 6 melts of about 99 atoms (starting temperature 3300 to 3900 K) at 73 to 86 K/ps, with its pressure corrected to DFT's, to 45% of their starting temperature, and then to 300 K in a few ps. VASP, in r²SCAN+rVV10 without spin, then relaxed each glass's atoms and volume at 0 K. Springs kept the hot anions from pairing. So fast a quench leaves more disorder than a real glass has, and the composition may really crystallise or unmix.", "cell": "Number 5 of 6. One cell's values scatter about the glass's.", "atoms_in_the_cell": {"Al": 43, "La": 2, "N": 27, "O": 27}, "structure": {"method": "A learned potential's quench, last relaxed in r²SCAN+rVV10 by our DFT code.", "cubic_cell_side_angstrom": 10.392, "positions_angstrom": {"Al": [[4.0, 0.76, 7.27], [7.74, 0.42, 4.82], [4.77, 4.06, 4.54], [8.66, 6.72, 8.76], [5.2, 6.07, 2.71], [10.06, 2.31, 4.6], [8.1, 3.72, 9.09], [0.54, 4.31, 9.59], [3.88, 5.14, 0.0], [7.94, 0.79, 7.88], [0.16, 9.59, 4.33], [9.33, 5.06, 1.06], [10.28, 8.99, 7.37], [1.9, 5.29, 1.69], [3.89, 2.63, 1.96], [0.31, 1.64, 7.78], [7.48, 4.4, 4.33], [3.47, 4.6, 7.53], [6.48, 2.54, 6.78], [1.11, 9.91, 1.28], [2.61, 7.97, 3.16], [2.86, 0.96, 9.99], [5.71, 1.68, 9.79], [0.83, 7.27, 10.08], [0.54, 4.1, 6.98], [6.37, 9.05, 9.47], [4.79, 1.11, 4.55], [0.18, 7.51, 2.63], [9.6, 6.68, 5.66], [8.62, 8.02, 1.03], [7.86, 7.62, 3.81], [2.85, 9.54, 5.51], [4.41, 7.69, 7.48], [7.33, 8.44, 6.68], [1.07, 2.38, 1.78], [2.57, 6.15, 5.09], [1.67, 6.4, 7.59], [6.19, 6.36, 9.65], [2.3, 9.38, 8.57], [6.36, 4.17, 1.34], [6.84, 5.64, 6.6], [3.55, 7.89, 0.25], [2.38, 2.49, 5.0]], "La": [[8.19, 1.64, 1.84], [5.63, 9.41, 2.41]], "N": [[2.59, 1.61, 1.23], [2.61, 9.48, 0.02], [4.94, 7.83, 9.34], [1.56, 6.39, 3.08], [4.2, 1.43, 8.91], [3.36, 6.33, 6.89], [3.97, 2.53, 3.79], [1.1, 8.0, 8.37], [8.02, 3.82, 0.63], [1.34, 9.3, 3.01], [6.24, 4.06, 5.84], [9.84, 3.23, 8.47], [6.14, 4.43, 3.12], [7.39, 5.39, 8.39], [7.59, 7.74, 9.95], [8.0, 6.04, 5.07], [0.73, 5.76, 6.05], [9.93, 5.91, 9.82], [3.59, 9.34, 7.23], [7.04, 2.24, 8.59], [1.78, 4.59, 8.29], [0.02, 8.38, 0.91], [8.97, 7.72, 7.15], [0.56, 4.07, 1.11], [2.44, 6.39, 0.17], [5.48, 5.7, 0.81], [0.67, 2.49, 6.12]], "O": [[7.46, 9.1, 5.08], [9.58, 0.19, 7.91], [6.94, 9.7, 7.89], [4.58, 4.63, 8.89], [8.0, 8.99, 2.38], [4.22, 9.88, 4.2], [1.11, 2.5, 3.58], [5.35, 1.31, 6.24], [9.43, 0.6, 4.21], [0.85, 9.53, 5.94], [7.89, 1.46, 6.22], [6.51, 0.96, 3.69], [8.7, 3.17, 3.89], [5.5, 2.56, 0.99], [3.32, 3.79, 5.92], [3.35, 4.27, 1.49], [2.91, 0.97, 5.79], [3.96, 7.79, 2.03], [6.22, 7.37, 3.26], [1.62, 0.73, 8.59], [6.4, 0.11, 0.14], [2.77, 7.91, 4.88], [9.7, 7.94, 4.24], [10.33, 1.01, 1.33], [4.01, 5.62, 4.06], [8.97, 6.51, 2.13], [6.03, 7.27, 6.79]]}}, "density": {"method": "The volume that VASP's r²SCAN+rVV10 gave after the learned potential's quench.", "known_error": "It was 4% from the measured density (root mean square) in 45 oxide glasses and dense films.", "g_per_cm3": 3.33}, "thermal_conductivity": {"method": "Calculated by the harmonic theory of Allen and Feldman, in r²SCAN+rVV10 without spin, by our plane-wave PAW DFT code. That relaxed the cell's atoms again at its volume, to 0.003 eV/Å, and found its force constants by perturbation theory, at 500 eV and Γ. They were interpolated to 4×4×4 wavevectors, with the long-ranged forces of the Born charges. A mode's diffusivity sums its couplings to the others by the heat flux, and we gave that sum's delta function a Gaussian's standard deviation of 1.6 meV, which is four spacings of the lower half of the modes. The modes have Bose–Einstein statistics, and the structure is frozen at every temperature. Anharmonicity, the long free paths of sound waves, any electrons' heat and a film's interfaces are left out.", "known_error": "It usually reads low, and it failed its check on films. For about 55 bulk oxide glasses at room temperature, it gave a median 0.8 of the measured value, and 0.65 to 1.1 for eight in ten. About a quarter of those were measured as diffusivities, which we multiplied by our own heat capacities. For 19 oxide and nitride films the median was 0.8 too, but that range was 0.5 to 1.6, and it predicted the changes between one laboratory's films no better than assuming none. In–Zn and In–Ga–Zn oxides read 0.45 to 0.75, and no oxide of Hf or Zr could be checked. Other temperatures are nearly unchecked, and the cold values can be much lower still, as Si₃N₄'s was at 100 K.", "at_300_k_w_per_m_k": 1.39, "along_x_y_and_z_at_300_k_w_per_m_k": [1.43, 1.42, 1.31], "by_temperature_w_per_m_k": {"100 K": 0.497, "150 K": 0.818, "200 K": 1.07, "250 K": 1.25, "300 K": 1.39, "400 K": 1.56, "500 K": 1.66, "600 K": 1.72}}, "dielectric_response": {"method": "Perturbation theory in r²SCAN+rVV10 by our DFT code, on a shifted 2×2×2 mesh, with the ions' part from the harmonic modes at Γ. One soft mode can dominate that part in a cell.", "known_error": "These weren't themselves checked against measurements. In 356 oxide cells both constants were a median 2% above those of a method in VASP, whose static constant erred by about 25% against measured oxides. That one was 1.6 to 1.8 times too high for five of nine films with much La or Zr, and only 0.4 to 0.6 of the four highest measured constants, those of Nb₂O₅, SrTa₂O₆, LaLuO₃ and a bismuth borate.", "electronic_dielectric_constant": 3.65, "static_dielectric_constant": 10.2, "mean_born_charges_e": {"Al": 2.62, "La": 4.11, "N": -2.37, "O": -2.11}}, "run_times": ["r²SCAN+rVV10 relaxation, perturbation theory with a field and Allen–Feldman sums in our DFT code (99 atoms): 307 s on 16 vCPUs (AMD EPYC)."]}